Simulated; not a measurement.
{"formula": "Mo2IrPt", "space_group": "Pmm2", "property": "electric field gradients and quadrupole couplings", "method": {"name": "r²SCAN", "program": "dft", "known_error": "These runs use's own PAW data, which differ from the ground state's."}, "notes": ["The gradients are for atoms at rest. Vzz is the tensor's principal value of largest size. A coupling is the size of eQVzz/h, for the isotope's tabulated quadrupole moment Q (Stone, IAEA, INDC(NDS)-0833, 2021). A site's number counts its element's sites in the structure's order.", "Spin–orbit coupling is left out, which can move the gradients at and beside Ir and Pt. In our tests it moved some heavy elements' by next to nothing, and Bi's in Bi₂Se₃ by over half.", "We haven't compared a gradient at Pt with measurement, so the known error doesn't cover it."], "caution": "Some of these results are doubtful; see the notes after them.", "structure": {"cell": {"a": 2.745, "b": 4.448, "c": 4.881}, "sites": [["Mo", "1a", 0, 0, 0], ["Mo", "1b", 0, 0.5, 0.3342], ["Ir", "1c", 0.5, 0, 0.4954], ["Pt", "1d", 0.5, 0.5, 0.8357]], "relaxed_in": "r²SCAN", "starting_structure": "a calculated one from the Open Quantum Materials Database"}, "values": {"sites": {"Mo1": {"Vzz_1e21_V_per_m2": -3.15, "asymmetry": 0.7, "isotope": "95Mo", "quadrupole_coupling_size_MHz": 1.68, "highest_NQR_line_MHz": 0.466}, "Mo2": {"Vzz_1e21_V_per_m2": -8.17, "asymmetry": 0.39, "isotope": "95Mo", "quadrupole_coupling_size_MHz": 4.35, "highest_NQR_line_MHz": 1.27}, "Ir": {"Vzz_1e21_V_per_m2": 2.44, "asymmetry": 0.81, "Vzz_axis": "along c", "isotope": "191Ir", "quadrupole_coupling_size_MHz": 48.2, "highest_NQR_line_MHz": 26.6}, "Pt": {"Vzz_1e21_V_per_m2": 13.8, "asymmetry": 0.19}}}, "ground_state": {"method": "r²SCAN", "program": "dft", "energy_above_hull_meV_per_atom": 0, "magnetic_order": "none"}, "notes_on_the_results": {"notes": ["By Löwdin's projections in the DFT code, Ir's d orbitals hold 7.86 electrons, and dxy + dx²−y² − (dxz + dyz)/2 − dz² is −0.02, with z along the axis of Vzz. These counts move charge from anions to cations, so they compare only between sites with like neighbours, and to about 0.03 electron. A positive imbalance makes Vzz more positive, but uneven p orbitals, which aren't counted, often outweigh it.", "The gradient at Pt is what is left of large parts that cancel.", "The gradient at Ir is less sure than the known error says.", "At Mo1, Mo2 and Pt, a coarser mesh of k-points may change the gradient by up to a quarter, or by 0.04 × 10²¹ V/m² where it is small.", "Where the asymmetry is near 1, Vzz's sign and axis say little."]}, "run_times": {"this_property": ["r²SCAN single point with electric field gradients (4 atoms, 16,704 k-points): 90 s on 16 vCPUs (Intel Xeon).", "r²SCAN single point with electric field gradients on a coarser k-mesh as a check (4 atoms, 6,552 k-points): 3.3 min on 4 vCPUs (Intel Xeon).", "r²SCAN single point (4 atoms, 3,520 k-points): 52 s on 4 vCPUs (AMD EPYC).", "Together these used 41 vCPU-minutes."]}}